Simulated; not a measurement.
{"formula": "In2ZrBr6", "space_group": "P4/mnc", "property": "large polarons", "method": {"name": "r²SCAN+rVV10, by Fröhlich's model and Feynman's solution of it, from the band masses, the Born charges and the vibrations at Γ, with the response to a field in r²SCAN", "program": "dft", "known_error": "In our tests on six simple semiconductors and halides, the electrons' coupling lay within 20% of the value that follows from measurements in five (listed by Devreese, arXiv:cond-mat/0004497) and was half of it in CuCl (whose measured phonon we took from memory), and holes, edges of d or f bands and compounds of Pb, Bi or Po weren't tested."}, "notes": ["Spin–orbit coupling is left out. Where an edge is made of the levels of In or Br, other than s levels, it can change that carrier's mass severalfold, and the other values change with the mass.", "Masses are in electron masses, at the polar phonons' energy from each band edge, and α is the Fröhlich coupling. The model leaves out short-range forces, which can trap a carrier whatever its α.", "The remaining notes are on the crystal's structure and ground state.", "A real form can lie above another if it is made at high pressure or temperature. DFT can also misrank two forms, as r²SCAN puts rutile above anatase, and hcp Co above bcc.", "The gap of a halide in r²SCAN+rVV10 is typically 25 to 35% too narrow, by our tests."], "caution": "Some of these results are doubtful; see the notes after them.", "values": {"electron_frohlich_coupling": null, "electron_polaron_binding_meV": null, "electron_polaron_mass_m_e": null, "hole_frohlich_coupling": null, "hole_polaron_binding_meV": null, "hole_polaron_mass_m_e": null, "mean_longitudinal_polar_phonon_meV": null}, "structure": {"cell": {"a": 7.206, "c": 10.891}, "sites": [["In", "4d", 0, 0.5, 0.25], ["Zr", "2a", 0, 0, 0], ["Br", "4e", 0, 0, 0.2424], ["Br", "8h", 0.1943, 0.3071, 0]], "relaxed_in": "r²SCAN+rVV10", "starting_structure": "a calculated one from the Materials Project"}, "ground_state": {"method": "r²SCAN+rVV10", "program": "dft", "energy_above_hull_meV_per_atom": 6, "magnetic_order": "none"}, "notes_on_the_results": {"notes": ["A vibration at Γ is too near zero to tell whether the crystal would distort. It lies at 20i cm⁻¹, and its kinetic energy is 58% Br and 42% In.", "ε∞ is 4.87. What follows is for the undistorted crystal, and leaves out any vibration that stays imaginary with the long wave's own field. By the others, 1/ε∞ − 1/ε₀, as a mean over directions, is 0.193. The longitudinal polar modes that screen most lie between 7 and 31 meV. One mean stands for them only roughly. Of all this, only ε∞ counts as a value.", "Electrons, at Γ: the conductivity mass is 1.4, and α uses ⟨√m⟩² = 1.5, over 2 bands. Summed over the polar modes, α is 8.49, and with a mean phonon of 11 meV the length √(ħ/2mω) is 15.1 Å. The polaron is bound by 120 meV, and its mass is 82. The bands' mixing, which is left out, would make the polaron heavier. The polaron's binding and mass are unsure, since so strongly coupled a carrier may well trap itself and hop, which a large polaron's model doesn't describe. None of these numbers for the electrons counts as a value, since the crystal may distort.", "Holes, at M: the conductivity mass is 0.66, and α uses ⟨√m⟩² = 0.67, over 2 bands. Summed over the polar modes, α is 5.69, and with a mean phonon of 11 meV the length √(ħ/2mω) is 22.3 Å. The polaron is bound by 72.4 meV, and its mass is 3.9. The bands' mixing, which is left out, would make the polaron heavier. The polaron's binding and mass are unsure, since so strongly coupled a carrier may well trap itself and hop, which a large polaron's model doesn't describe. None of these numbers for the holes counts as a value, since the crystal may distort, and since in r²SCAN+rVV10 another valley at Γ, or a flat stretch of the band, lies within 0.05 eV of their edge, and the model leaves that out.", "The remaining notes are on the crystal's structure and ground state.", "The crystal lies 6 meV per atom above another structure of this formula, one from OQMD in space group P2_1/c."]}, "run_times": {"this_property": ["r²SCAN+rVV10 finite-difference Γ-point phonons with their ground state (18 atoms, 36 k-points): 84 s on 16 vCPUs (AMD EPYC).", "r²SCAN DFPT permittivity and Born charges with their ground state (18 atoms, 36 k-points, further k-points of its own for the field's response): 27 s on 16 vCPUs (AMD EPYC).", "r²SCAN+rVV10 single point with band energies, 2 runs (18 atoms, 36 k-points, bands at 49 k-points): 12 s each on 16 vCPUs (AMD EPYC).", "r²SCAN+rVV10 single point with band energies, 3 runs (18 atoms, 36 k-points): from 21 s (bands at 4 k-points) to 25 s (bands at 3 k-points) on 4 vCPUs (Intel Xeon), summing to 69 s.", "Together these used 41 vCPU-minutes."]}}